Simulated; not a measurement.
{"formula": "ScTiZn2", "space_group": "P4/mmm", "property": "altermagnetism and spin splitting", "method": {"name": "r²SCAN", "program": "dft", "known_error": "Its classing of a given order agreed with a second analysis for all 137 antiferromagnets in our tests, so it is as sure as the calculated order and structure."}, "notes": ["In the calculated order, spins are opposed in half of the Ti–Ti pairs at 3.27 Å and in all at 4.63 Å. The real crystal's pattern can be another.", "The remaining notes are on the crystal's structure and ground state.", "r²SCAN can give a metal moments that are too large, or that the real one lacks, and can choose the wrong order."], "caution": "The crystal's structure or ground state is in some doubt; see the notes after the results.", "structure": {"cell": {"a": 3.271, "c": 6.312}, "sites": [["Sc", "1a", 0, 0, 0], ["Ti", "1b", 0, 0, 0.5], ["Zn", "2h", 0.5, 0.5, 0.2683]], "relaxed_in": "r²SCAN", "starting_structure": "a calculated one from the Alexandria database"}, "values": {"is_altermagnet": false, "largest_spin_moment_within_a_sphere_μB": 0.75}, "ground_state": {"method": "r²SCAN", "program": "dft", "energy_above_hull_meV_per_atom": 29, "magnetic_order": "antiferromagnetic"}, "notes_on_the_results": {"notes": ["It isn't an altermagnet, since a translation takes one spin's atoms to the other's, which makes the two spins' bands the same at every k-point. None of the orders that were searched is one.", "The remaining notes are on the crystal's structure and ground state.", "In its magnetic order, a distortion strains the crystal by up to 0.6%, which is averaged out in the structure that is given."]}}